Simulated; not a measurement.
{"formula": "Ag", "space_group": "Im-3m", "property": "Bader charges", "method": {"name": "r²SCAN, with Bader's analysis of the density", "program": "our DFT code", "known_error": "In our tests on over 100 crystals, our DFT code's and VASP's mean charges of an element differed by 0.01 e in the median, and by about 0.3 e at most, in perchlorates, where our DFT code's match a calculation with all the electrons."}, "notes": ["A Bader charge is not an oxidation state: in a salt it's usually smaller, and in an alloy it also counts how the atoms share the space.", "Our own script averages the atoms' charges, and gives any maximum of the density on a bond between two like atoms of a non-metal or metalloid to those atoms.", "Electrons between the atoms, as in an electride, count as an atom's unless the density has a maximum there."], "caution": "The crystal's structure or ground state is in some doubt; see the notes after the results.", "structure": {"cell": {"a": 3.265}, "sites": [["Ag", "2a", 0, 0, 0]], "relaxed_in": "r²SCAN", "starting_structure": "a calculated one from the Open Quantum Materials Database"}, "values": {"mean_charges_e": {"Ag": 0.0}, "mean_basin_volumes_Å3": {"Ag": 17.4}}, "ground_state": {"method": "r²SCAN", "program": "our DFT code", "energy_above_hull_meV_per_atom": 30, "magnetic_order": "none"}, "notes_on_the_results": {"notes": ["The remaining notes are on the crystal's structure and ground state.", "Another structure of this formula, a measured one (COD 9013045) in space group Fm-3m, lies 29 meV per atom below the crystal."]}, "run_times": {"this_property": ["Our DFT code, r²SCAN single point with Bader charges (1 atom, 23×23×23 k-mesh): 3 s on 4 vCPUs (AMD EPYC)."]}}